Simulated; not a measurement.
{"formula": "BaIr", "space_group": "R-3m", "property": "relaxed structure and formation energy", "method": {"name": "r²SCAN+rVV10", "program": "dft", "known_error": "On layered crystals in our tests, it missed measured formation enthalpies by 0.08 eV per atom and volumes by 1.9% on average. Its competing phases and elements may have used one too. Put on one zero, their energies agreed within 0.13 meV per atom in nine of ten, but about one magnetic run in fifty ended in another state."}, "notes": ["A learned potential took the relaxation's first steps, and DFT finished it. No distortion of lower symmetry was looked for, except any that an order of spins or orbitals brings, so the crystal may be unstable against one.", "The values with spin–orbit coupling rest on a further run, with no atom moved and the spins started along c. All the others leave it out.", "The hull is built from a list of measured and predicted phases of these elements, in the same method. Most of those were relaxed by a learned potential and then loosely by DFT, which in a few left the potential's cell as it was.", "In our tests the cohesive energies of 22 transition metals missed by 0.4 eV per atom on average, and a compound carries its elements' errors in proportion.", "The states at the Fermi level are averaged over about 0.1 eV.", "The formation energy is relative to bcc Ba and fcc Ir.", "The magnetic orders were compared without spin–orbit coupling, which is strong on Ir, and can change which is lowest.", "r²SCAN+rVV10 can give a metal moments that are too large, or that the real one lacks, and can choose the wrong order."], "values": {"formation_energy_eV_per_atom": -0.248, "energy_above_hull_meV_per_atom": 37, "cohesive_energy_eV_per_atom": 5.16, "band_gap_eV": 0.0, "states_at_fermi_level_per_eV_per_atom": 0.67, "unenhanced_sommerfeld_coefficient_mJ_per_K2_per_mol_of_atoms": 1.57, "density_g_per_cm3": 7.7, "volume_Å3_per_atom": 35.55, "magnetic_order": "ferromagnetic", "kind_of_order_is_decided_in_this_method": true, "net_moment_μB_per_formula_unit": 0.86, "formation_energy_with_spin_orbit_eV_per_atom": -0.257, "band_gap_with_spin_orbit_eV": 0.0, "dimensions_of_bonding": 2, "is_polar": false, "nearest_neighbours_Å": {"Ir–Ir": 2.52, "Ba–Ir": 3.3}, "neighbours": {"Ba": "6 Ir at 3.30 Å", "Ir": "3 Ir at 2.52 Å and 6 Ba at 3.30 Å"}, "lowest_mixture_of_other_formulas": [{"formula": "Ba8Ir7", "space_group": "P-6m2", "share_of_atoms": 0.833, "formation_energy_eV_per_atom": -0.282, "structure_is_from": "our own calculations"}, {"formula": "BaIr2", "space_group": "P4_332", "share_of_atoms": 0.167, "formation_energy_eV_per_atom": -0.299, "structure_is_by_analogy": true}], "energy_above_that_mixture_meV_per_atom": 37}, "structure": {"cell": {"a": 4.372, "c": 25.772}, "sites": [["Ba", "6c", 0, 0, 0.0824], ["Ir", "6c", 0, 0, 0.3332]], "relaxed_in": "r²SCAN+rVV10", "before_relaxation": {"source": "a calculated one from the Alexandria database", "space_group": "R-3m", "cell": {"a": 4.425, "c": 26.795}, "sites": [["Ba", "6c", 0, 0, 0.0792], ["Ir", "6c", 0, 0, 0.3333]]}}, "notes_on_the_results": {"notes": ["The strongest bonds, judged by their lengths, form layers, and the shortest contact between those is Ba–Ba at 5.03 Å.", "Another structure of this formula, one built by analogy with a form of BaPt, in space group P6_3/mmc, lies 16 meV per atom below the crystal. That structure has a formation energy of −0.264 eV per atom and 29.8 Å³ per atom, and is listed with 4 atoms in its primitive cell. On its own mesh of k-points, that structure's gap is zero in r²SCAN+rVV10.", "The relaxed crystal is itself among the listed phases, one from Alexandria.", "Its states at the Fermi level have no value with spin–orbit coupling, since the ground state and the further runs with it and without it don't all have the same net moment, which may or may not be the coupling's doing."]}, "run_times": {"relaxation_and_ground_state": ["The learned potential PET-MAD, first guess at the structure, which DFT may not use (4 atoms): 16 s on 4 vCPUs (AMD EPYC).", "r²SCAN+rVV10 single point, 5 runs: from 5 s (4 atoms, 256 k-points, light settings) to 25 s (8 atoms, 128 k-points, spin-polarised, light settings) on 4 vCPUs (AMD EPYC), summing to 54 s.", "r²SCAN+rVV10 single point, 6 runs (spin-polarised, light settings): from 9 s (16 atoms, 64 k-points) to 24 s (8 atoms, 128 k-points) on 16 vCPUs, summing to 91 s.", "r²SCAN+rVV10 relaxation, 7 runs (spin-polarised): from 16 s (4 atoms, 338 k-points, 6 steps) to 58 s (16 atoms, 484 k-points, 3 steps) on 16 vCPUs (AMD EPYC), summing to 4.2 min.", "r²SCAN+rVV10 single point (4 atoms, 256 k-points, spin-polarised, light settings): 56 s on 4 vCPUs (AMD EPYC).", "r²SCAN+rVV10 single point with band energies, 2 runs (4 atoms, 1,936 k-points, bands at 180 k-points, spin-polarised): 27 to 30 s each on 16 vCPUs (AMD EPYC).", "r²SCAN+rVV10 single point with density of states (4 atoms, 1,323 k-points, spin-polarised): 20 s on 16 vCPUs (AMD EPYC).", "r²SCAN+rVV10+SOC single point with density of states (4 atoms, 1,323 k-points): 77 s on 16 vCPUs (AMD EPYC).", "Together these used 2.4 vCPU-hours."]}}